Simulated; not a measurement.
{"material": "amorphous SiO₂/largely crystalline HfO₂ with an oxide layer of 75% P and 25% Ga", "family": "dipole layers between amorphous silica and largely crystalline hafnia", "design": {"dopant": "P", "codopant": "Ga", "share": 25}, "added_cations_1e14_per_cm2": {"Ga": 1.81, "P": 5.44}, "method": "Learned potentials made this structure. NEP89 quenched the two films, and PET-MAD relaxed them, and then, with every mass set to 25 u, melted the middle of the stack at 5000 K, held it at 3200 K for 4.5 ps, cooled it to 1400 K in 9 ps and then to 100 K, and relaxed it. r²SCAN at 500 eV (PAW, Γ point, dipole correction) then relaxed it for up to 12 steps, towards 0.12 eV/Å. Atoms tagged 0 stayed where the potentials put them, and those tagged 2 moved as one body. The undoped stacks' and crystalline oxides' values were calculated beforehand in the DFT code, with the same PAW files. A threshold shift is the vacuum step of a blank, which is the same stack with a layer of HfO₂, less this stack's. In trials with P alone, no chain of bonds joined the silica to the hafnia in 3 of 16 cells. The shift of such a cell is that of two separate faces with the oxide between them, and not of a bonded gate stack.", "check_against_measurements": "This method missed its check: for six elements, differences between mean shifts were 0.32 V off, where 0.25 was allowed and predicting no change gives 0.44. That supports a large change's direction, and not its size. The other quantities are unchecked. No measured shift was compared for Ga. No measured shift was compared for P.", "limits": "There is no silicon channel, gate metal or fixed charge, and the layer was put at the interface by hand. The potentials have no explicit long-range electrostatics. PET-MAD's energies favour large dipoles more than r²SCAN's do, so it probably exaggerates differences between layers. The slab's free faces can set its gap. The melt's height is fixed by an assumed volume for each oxide, which the added thickness mostly repeats.", "note": "This is one small glass. Its step scatters from glass to glass by 0.6 to 1.2 V, depending on the layer, so only the mean of many is a prediction. A state's shares are as the DFT code divides it among the atoms, and another division would give other shares.", "zero_of_the_shifts": "The blank only adds HfO₂ to HfO₂, which should shift nothing, yet its vacuum step lies 0.26 ± 0.05 V from that of the stack with no layer, for an unknown cause. So the zero of these shifts is unsure by about that much, and those from the blank were mostly more negative than the measured ones.", "threshold_shift_of_all_cells_V": {"mean": -0.287, "standard_error": 0.1, "cells": 124, "mean_from_the_stack_with_no_layer": -0.021}, "r2SCAN": {"vacuum_step_hafnia_less_silica_eV": -0.567, "slab_gap_eV": 4.518, "highest_filled_state_shares": {"O": 0.95, "Si": 0.0, "Hf": 0.05, "P": 0.0, "Ga": 0.0}, "lowest_empty_state_shares": {"O": 0.65, "Si": 0.19, "Hf": 0.06, "P": 0.04, "Ga": 0.07}, "threshold_shift_V": -0.728, "largest_force_left_eV_per_angstrom": 0.079, "dopants": {"Ga": {"effective_coordination_number": 4.06, "oxygen_bond_angstrom": 1.843, "share_of_its_oxygens_on_Si": 0.38, "share_of_its_oxygens_on_Hf": 0.0}, "P": {"effective_coordination_number": 3.89, "oxygen_bond_angstrom": 1.538, "share_of_its_oxygens_on_Si": 0.38, "share_of_its_oxygens_on_Hf": 0.38}}, "Si_O_Si_bridges": 42, "oxygens_on_one_Si": 12, "O_O_bonds": 0}, "structure_from_the_learned_potentials": {"cell_angstrom": [10.5, 10.5, 30.0], "elements": "O O Si O O O O Si O O O Si O O O Si O Si Si O O O O O O O Si O Si Si O O O Si O O Si O Si O Si O O O O Si O O Si O Si O O O O Si O O Si O O Si Si O O Si Si O Si Si O O O O Hf O O O O O O O O O Hf Hf O Hf Hf O O Hf O Hf O O O Hf O Hf Hf O O O O O O Hf Hf O O O Hf Hf O O Hf O Hf O O Hf O O O Hf O O O O Hf Hf O Hf O O O Hf O O O O Hf Hf O P O Ga O P O Ga O O O P O O O O O O P O O O P O O P", "tags": "10001001100001100100101100100110101011111001100111110011100001001111001122121112221222121112211211212121222122111212121122221221111222112111212111111111111111111111111111", "positions_angstrom": [[6.334, 9.082, 10.043], [10.329, 9.98, 5.605], [3.38, 1.358, 6.308], [6.757, 5.049, 8.502], [2.012, 9.667, 12.217], [6.169, 8.656, 5.805], [4.841, 9.188, 7.987], [2.637, 8.93, 13.505], [5.629, 4.477, 13.947], [3.032, 5.545, 5.38], [8.821, 7.913, 5.681], [7.364, 7.682, 6.348], [7.902, 3.769, 6.533], [8.142, 7.319, 10.54], [3.3, 2.01, 10.614], [0.332, 0.782, 6.424], [10.494, 8.426, 7.713], [4.254, 2.08, 9.29], [10.331, 9.633, 8.803], [9.469, 2.91, 8.529], [9.179, 4.97, 10.35], [4.723, 3.605, 9.129], [4.373, 5.88, 9.932], [5.475, 0.99, 9.442], [10.488, 4.592, 6.825], [1.016, 7.548, 5.414], [10.065, 3.715, 9.857], [3.54, 8.05, 6.042], [9.413, 3.357, 6.969], [3.428, 6.227, 11.189], [9.913, 2.514, 16.741], [0.295, 0.471, 8.027], [6.603, 0.13, 13.558], [10.304, 8.426, 6.083], [2.772, 7.627, 10.806], [1.853, 0.997, 5.988], [2.341, 9.17, 10.71], [8.254, 5.66, 12.747], [3.173, 2.09, 12.231], [4.172, 1.083, 13.022], [7.837, 1.23, 13.442], [9.912, 2.078, 6.101], [6.963, 6.157, 6.045], [6.372, 4.553, 11.028], [0.924, 4.459, 9.296], [3.625, 4.202, 6.146], [1.872, 6.428, 7.546], [10.382, 6.936, 11.837], [7.693, 8.422, 9.451], [3.676, 9.866, 10.17], [5.627, 4.802, 9.681], [0.974, 9.402, 9.92], [3.558, 1.579, 7.915], [3.666, 2.724, 5.457], [10.25, 2.79, 11.198], [5.097, 9.907, 9.404], [7.403, 2.569, 12.737], [4.324, 0.111, 5.841], [2.386, 6.914, 6.062], [5.187, 4.408, 6.514], [7.48, 7.823, 7.948], [8.913, 6.183, 11.379], [4.714, 9.126, 6.386], [2.556, 3.998, 7.37], [2.713, 0.917, 16.758], [0.008, 1.986, 12.613], [4.987, 10.426, 13.823], [1.617, 1.778, 12.608], [6.7, 4.818, 6.891], [1.29, 4.928, 7.781], [1.96, 5.536, 11.78], [8.84, 9.589, 9.402], [6.46, 5.573, 24.556], [1.21, 8.327, 22.795], [3.131, 3.093, 19.111], [1.202, 5.6, 22.604], [10.039, 7.003, 20.553], [8.291, 1.559, 15.033], [8.014, 1.785, 18.84], [4.714, 8.329, 22.783], [4.712, 0.354, 22.598], [6.46, 0.323, 24.551], [6.535, 4.459, 20.989], [2.958, 5.575, 24.55], [9.963, 9.447, 23.093], [8.208, 1.61, 24.188], [2.855, 6.968, 20.607], [8.209, 6.859, 24.185], [1.234, 0.641, 20.444], [2.996, 1.711, 20.683], [0.625, 5.668, 16.356], [4.71, 1.612, 24.182], [4.709, 3.078, 22.793], [4.713, 0.574, 20.508], [6.459, 1.717, 20.88], [9.96, 8.012, 24.62], [4.679, 7.223, 18.897], [8.171, 0.51, 20.504], [6.458, 8.015, 24.607], [4.72, 5.868, 20.41], [4.71, 6.864, 24.177], [8.203, 9.477, 19.183], [6.458, 2.764, 24.617], [2.829, 4.399, 20.744], [1.206, 3.075, 22.792], [9.957, 5.57, 24.556], [8.216, 8.324, 22.795], [9.99, 8.536, 19.214], [9.955, 4.194, 23.085], [9.956, 2.762, 24.613], [6.412, 9.677, 20.942], [4.804, 1.946, 18.906], [8.31, 5.692, 20.41], [2.956, 4.195, 23.085], [9.989, 9.728, 20.955], [2.963, 8.014, 24.606], [3.061, 8.494, 19.102], [9.963, 0.322, 24.564], [9.775, 2.908, 18.892], [1.494, 6.862, 18.438], [2.957, 2.764, 24.612], [2.963, 9.447, 23.081], [8.215, 0.348, 22.607], [4.711, 5.599, 22.6], [9.968, 4.428, 20.976], [1.208, 1.611, 24.184], [2.964, 0.323, 24.549], [1.211, 9.6, 19.036], [4.862, 4.414, 19.066], [4.755, 9.726, 19.001], [6.466, 3.103, 19.433], [6.46, 4.196, 23.087], [8.206, 3.071, 22.793], [1.207, 6.861, 24.184], [9.901, 1.673, 20.516], [8.153, 4.276, 18.982], [8.207, 5.598, 22.603], [1.175, 5.768, 20.546], [0.362, 4.804, 18.726], [2.997, 9.691, 20.881], [1.205, 0.352, 22.603], [1.25, 2.219, 18.967], [6.466, 9.447, 23.082], [6.338, 8.472, 19.151], [4.308, 6.0, 12.533], [8.402, 7.59, 17.078], [2.274, 9.697, 14.88], [9.71, 5.563, 15.169], [8.465, 6.711, 15.824], [1.024, 6.345, 12.723], [8.608, 6.863, 18.479], [6.971, 4.324, 12.706], [3.666, 3.593, 12.628], [6.994, 8.183, 17.176], [9.314, 0.833, 12.739], [1.312, 5.489, 17.676], [10.372, 2.648, 14.163], [4.274, 8.996, 13.343], [2.56, 4.634, 17.7], [1.84, 7.455, 13.458], [3.235, 5.07, 14.664], [4.623, 10.416, 15.428], [3.189, 10.17, 16.144], [6.62, 6.92, 20.448], [0.369, 5.444, 13.734], [8.672, 4.053, 15.228], [9.338, 2.671, 15.355], [9.591, 8.555, 17.118], [3.22, 8.927, 17.029], [4.169, 4.776, 13.588]]}, "structure_after_r2SCAN": {"cell_angstrom": [10.5, 10.5, 30.0], "elements": "O O Si O O O O Si O O O Si O O O Si O Si Si O O O O O O O Si O Si Si O O O Si O O Si O Si O Si O O O O Si O O Si O Si O O O O Si O O Si O O Si Si O O Si Si O Si Si O O O O Hf O O O O O O O O O Hf Hf O Hf Hf O O Hf O Hf O O O Hf O Hf Hf O O O O O O Hf Hf O O O Hf Hf O O Hf O Hf O O Hf O O O Hf O O O O Hf Hf O Hf O O O Hf O O O O Hf Hf O P O Ga O P O Ga O O O P O O O O O O P O O O P O O P", "tags": "10001001100001100100101100100110101011111001100111110011100001001111001122121112221222121112211211212121222122111212121122221221111222112111212111111111111111111111111111", "positions_angstrom": [[6.333, 9.103, 10.035], [10.329, 9.98, 5.605], [3.38, 1.358, 6.308], [6.757, 5.049, 8.502], [1.989, 9.73, 12.115], [6.169, 8.656, 5.805], [4.841, 9.188, 7.987], [2.614, 9.002, 13.397], [5.663, 4.47, 13.884], [3.032, 5.545, 5.38], [8.821, 7.913, 5.681], [7.364, 7.682, 6.348], [7.902, 3.769, 6.533], [8.1, 7.306, 10.544], [3.291, 2.06, 10.564], [0.332, 0.782, 6.424], [10.494, 8.426, 7.713], [4.268, 2.085, 9.272], [10.331, 9.633, 8.803], [9.469, 2.91, 8.529], [9.186, 4.987, 10.279], [4.723, 3.605, 9.129], [4.444, 5.927, 9.841], [5.523, 1.026, 9.396], [10.488, 4.592, 6.825], [1.016, 7.548, 5.414], [10.077, 3.725, 9.823], [3.54, 8.05, 6.042], [9.413, 3.357, 6.969], [3.534, 6.311, 11.102], [9.902, 2.495, 16.491], [0.295, 0.471, 8.027], [6.626, 0.063, 13.349], [10.304, 8.426, 6.083], [2.951, 7.744, 10.746], [1.853, 0.997, 5.988], [2.386, 9.236, 10.635], [8.379, 5.585, 12.714], [3.189, 2.142, 12.174], [4.235, 1.124, 12.877], [7.866, 1.153, 13.251], [9.912, 2.078, 6.101], [6.963, 6.157, 6.045], [6.398, 4.588, 11.023], [0.94, 4.46, 9.287], [3.625, 4.202, 6.146], [1.872, 6.428, 7.546], [10.416, 6.981, 11.693], [7.685, 8.421, 9.452], [3.684, 9.999, 10.104], [5.647, 4.797, 9.672], [1.007, 9.37, 9.86], [3.558, 1.579, 7.915], [3.666, 2.724, 5.457], [10.273, 2.787, 11.125], [5.123, 9.948, 9.376], [7.419, 2.502, 12.56], [4.324, 0.111, 5.841], [2.386, 6.914, 6.062], [5.187, 4.408, 6.514], [7.48, 7.823, 7.948], [8.952, 6.187, 11.318], [4.714, 9.126, 6.386], [2.556, 3.998, 7.37], [2.832, 0.957, 16.687], [0.034, 1.952, 12.503], [5.018, 10.435, 13.658], [1.646, 1.793, 12.541], [6.7, 4.818, 6.891], [1.29, 4.928, 7.781], [2.053, 5.648, 11.584], [8.846, 9.576, 9.412], [6.446, 5.241, 24.03], [1.196, 7.995, 22.27], [3.137, 2.668, 18.414], [1.188, 5.267, 22.078], [10.018, 6.681, 19.956], [8.285, 1.463, 14.843], [8.08, 1.571, 18.43], [4.7, 7.997, 22.258], [4.699, 0.022, 22.073], [6.447, -0.009, 24.026], [6.466, 4.159, 20.466], [2.944, 5.242, 24.024], [9.949, 9.115, 22.567], [8.194, 1.278, 23.663], [2.858, 6.687, 20.142], [8.195, 6.527, 23.66], [1.222, 0.344, 19.952], [3.027, 1.397, 20.071], [0.443, 5.463, 15.934], [4.696, 1.28, 23.656], [4.695, 2.745, 22.267], [4.744, 0.278, 19.992], [6.451, 1.431, 20.383], [9.946, 7.68, 24.095], [4.674, 6.916, 18.391], [8.171, 0.242, 20.018], [6.444, 7.682, 24.082], [4.681, 5.512, 19.865], [4.696, 6.532, 23.651], [8.194, 9.241, 18.688], [6.444, 2.432, 24.091], [2.805, 4.096, 20.144], [1.192, 2.743, 22.267], [9.943, 5.238, 24.03], [8.202, 7.992, 22.27], [9.965, 8.276, 18.695], [9.941, 3.862, 22.56], [9.943, 2.43, 24.088], [6.417, 9.364, 20.431], [4.89, 1.604, 18.356], [8.271, 5.447, 19.907], [2.943, 3.863, 22.56], [9.985, 9.403, 20.437], [2.949, 7.681, 24.081], [3.07, 8.201, 18.647], [9.949, -0.011, 24.039], [9.786, 2.739, 18.665], [1.615, 6.544, 17.892], [2.944, 2.431, 24.087], [2.949, 9.114, 22.556], [8.202, 0.016, 22.082], [4.697, 5.267, 22.074], [9.928, 4.085, 20.436], [1.194, 1.278, 23.659], [2.95, -0.01, 24.024], [1.206, 9.304, 18.537], [4.81, 4.078, 18.499], [4.774, 9.409, 18.519], [6.462, 2.821, 18.914], [6.446, 3.863, 22.561], [8.192, 2.738, 22.267], [1.193, 6.529, 23.659], [9.904, 1.365, 20.183], [8.103, 4.085, 18.482], [8.193, 5.266, 22.078], [1.229, 5.477, 20.027], [0.362, 4.582, 18.269], [2.99, 9.388, 20.381], [1.192, 0.02, 22.078], [1.176, 1.948, 18.562], [6.453, 9.114, 22.556], [6.357, 8.164, 18.653], [4.396, 6.034, 12.442], [8.317, 7.52, 16.531], [2.269, 9.944, 14.675], [9.558, 5.466, 14.664], [8.362, 6.685, 15.25], [1.086, 6.381, 12.548], [8.434, 6.729, 17.909], [7.026, 4.258, 12.678], [3.657, 3.645, 12.596], [6.938, 8.17, 16.613], [9.357, 0.777, 12.572], [1.274, 5.194, 17.151], [10.336, 2.65, 13.992], [4.249, 9.023, 13.228], [2.436, 4.228, 17.067], [1.831, 7.509, 13.336], [3.302, 5.207, 14.577], [4.659, 10.512, 15.259], [3.235, 10.232, 15.947], [6.592, 6.615, 19.957], [0.47, 5.359, 13.446], [8.522, 3.956, 14.949], [9.273, 2.63, 15.154], [9.568, 8.404, 16.6], [3.2, 8.886, 16.628], [4.22, 4.834, 13.514]]}, "run_times": ["melt and quench of 2 cells with the learned potential PET-MAD, 64 runs (170 atoms): 2,056 to 5,456 s each on 4 vCPUs (AMD EPYC, Intel Xeon).", "r²SCAN relaxation, 127 runs (170 atoms): 117 to 1,226 s each on 16 vCPUs (AMD EPYC, Intel Xeon).", "HSE06 single point, 4 runs (170 atoms): 515 to 1,251 s each on 16 vCPUs (AMD EPYC, Intel Xeon)."]}